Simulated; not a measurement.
{"formula": "Na2WO4", "space_group": "Fd-3m", "property": "relaxed structure and ground state", "method": {"name": "LDA", "program": "dft", "in_general": "The crystal is relaxed with density functional theory in a plane-wave PAW code, using LDA, the local density approximation, with spin. DFT starts from a learned potential's guess (PET-MAD or PET-OMat) where that lies near the starting structure, and from the starting structure too where the guess goes far. A few collinear magnetic orders are tried wherever a moment survives, and the relaxation keeps the starting symmetry unless such an order lowers it. All this is at 0 K, for perfectly ordered crystals, without zero-point energy, spin–orbit coupling, a Hubbard U or long-range dispersion forces.", "caveats": ["Its PAW files were made for PBE, and in tests two programs' LDA formation energies typically differed by 0.01 eV per atom, and by 0.02 in oxides."]}, "values": {"volume_Å3_per_atom": 12.72, "density_g_per_cm3": 5.48, "formation_energy_eV_per_atom": -2.378, "band_gap_eV": 5.11, "least_direct_gap_eV": 5.11, "magnetic_order": "none"}, "structure": {"origin_choice": 2, "cell": {"a": 8.931}, "sites": [["Na", "16c", 0, 0, 0], ["W", "8b", 0.375, 0.375, 0.375], ["O", "32e", 0.2601, 0.2601, 0.2601]], "relaxed_in": "LDA", "starting_structure": "a measured one from the Crystallography Open Database", "before_relaxation": {"space_group": "Fd-3m", "origin_choice": 2, "cell": {"a": 9.13}, "sites": [["Na", "16c", 0, 0, 0], ["W", "8b", 0.375, 0.375, 0.375], ["O", "32e", 0.2622, 0.2622, 0.2622]]}}, "measured": ["Measured at 298 K: a = 9.130 Å (Fortes, Acta Crystallographica E, 2015; COD 2240656). The relaxed volume is 6.4% smaller. In the measured cell, the relaxed fractional coordinates put every atom within 0.04 Å of its measured place."], "notes_on_the_results": {"notes": ["Relaxed Na₂WO₄: space group Fd-3m, 14 atoms in the primitive cell, 12.72 Å³ per atom, 5.48 g/cm³", "Neighbours: Na has 6 O at 2.33 Å [NaO₆ octahedron, angles 86 to 94°]. W has 4 O at 1.78 Å [WO₄ tetrahedron]. O has 1 W at 1.78 Å and 3 Na at 2.33 Å. The shortest Na–Na distance is 3.16 Å, Na–W 3.70 Å and W–W 3.87 Å.", "Formation energy: −2.378 eV per atom, from bcc Na (space group Im-3m), bcc W (space group Im-3m) and O₂ molecules.", "Magnetism: no moments survive from a start with parallel spins.", "Band gap (LDA): 5.11 eV, direct, at Γ."]}, "run_times": {"this_calculation": ["LDA single point, 2 runs (14 atoms): 3 s (6×6×6 k-mesh) and 4 s (4×4×4 k-mesh, spin-polarised) on 4 vCPUs.", "LDA relaxation (14 atoms, 4×4×4 k-mesh, 5 steps): 12 s on 4 vCPUs (Intel Xeon).", "LDA single point with band energies, 2 runs (14 atoms, 4×4×4 k-mesh): 4 s (bands at 8 k-points) and 5 s (bands at 32 k-points) on 4 vCPUs.", "Together these used 1.9 vCPU-minutes."]}}